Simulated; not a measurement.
{"film": "amorphous Ga₂O₃", "guest": "Na", "method": "Plane-wave PAW DFT in our DFT code, at Γ, in fixed periodic cells with one added atom of the guest. Many starts were proposed by a learned potential, and r²SCAN found every structure here, with a cutoff of 330 eV, coarse grids and a held total spin. Energies are single points at those structures, with a free spin and the program's search for lower electronic states, in r²SCAN, r²SCAN+rVV10 and PBEsol at 570 eV, and in HSE06 and DD-PBE0 at 510 eV. (The cutoffs are smooth, and the program's warnings quote their upper ends, 10% higher.) Another method may prefer another site, spin or path than r²SCAN's. DD-PBE0 is PBE0 with 1/ε∞ of exact exchange, here 0.29. A full shell with a wide gap was tested for a magnetic state only in r²SCAN. There is no spin–orbit coupling, and no thermal or zero-point term. A cell's highest filled and lowest empty Kohn–Sham levels are given where they lie at the guest, shifted for its images, which can put them outside the gap.", "cells": "The film is modelled by 6 periodic cells, with no surface, which were chosen from 8 for a low energy and a wide gap. First the learned potential PET-MAD-S 1.6 quenched them from the melt at a median rate of about 50 K/ps, with springs to keep hot anions from pairing. r²SCAN, in an earlier build of our DFT code, then aged each by keeping whichever of over 100 local disturbances lowered it, and r²SCAN+rVV10 relaxed it to zero stress. This record uses 2 of them.", "check_against_measurements": "We found no measured energy of solution or charge level to check these against. Ten ions' bonds in silica, two silicate glasses and As₂Se₃ were a mean of 3.7% from those in X-ray absorption, and mostly too long, which missed our mark of 3%. The measured ions have compensating charges nearby, which these lack, and six are in a glass of another composition.", "known_errors": "Cells scatter by a median 0.14 eV, and in 10 trials another seed's first search moved the stablest energy by a mean of 0.15 eV (each about 6% of a typical one), and at worst by 0.65 eV. In cells four times as large, 9 energies at charge +1 moved by a mean of 0.02 eV (about 1%), 16 at +2 by 0.10 eV (2%), and 10 at higher charges by 0.25 eV (5%), and at worst by 0.53 eV. About a tenth of charged sites have a potential that is centred away from the guest, and can be further off. VASP's r²SCAN, at the same structures, differed from 21 energies of solution by a mean of 0.04 eV (1.5%). A search twice as hard found a site over 0.1 eV lower for 16 of 81 charges, and ended that much higher for 3. Real films have rarer and deeper sites, and other defects, than a few small cells do, and their density may differ.", "film_alone": {"atoms_in_a_cell": {"Ga": 42, "O": 63}, "density_g_per_cm3": 5.33, "r²SCAN_permittivity_at_Γ_as_a_median_of_three_cells": {"static": 11.27, "optical": 3.47}, "gap_at_Γ_eV": {"r²SCAN": 2.6, "r²SCAN+rVV10": 2.55, "PBEsol": 1.95, "HSE06": 3.78, "DD-PBE0": 4.93}}, "definitions": "An energy of solution is that of moving one atom from its own crystal (bcc Na, relaxed in each semilocal method on a dense mesh), or from the vacuum, to the lowest site found in a cell. Any electrons go to or from the middle of that method's gap. A real contact sets another Fermi level, and each eV higher adds the charge × 1 eV, so a negative energy needn't mean that the metal dissolves. A charge is the whole cell's, and needn't be the guest's oxidation state. Its images are corrected by Kumagai and Oba's scheme. Charges from 0 to +1 were tried. A learned potential relaxed over 100 starts in a cell, in its voids and its bonds, and at each charge r²SCAN relaxed the lowest few and some others. The guest replaces no atom, so a slow reaction with the film could end lower. A charge has values only if r²SCAN leaves no loose electron, hole or spin in the film in at least half of the cells, though the film's own bonds may take up or give a pair of electrons. A level under 0 or over the gap lies in a band. Two of the film's atoms count as bonded up to 0.33 Å over their covalent radii's sum, unless both are Si, Ge, B or P and they share two or more N, O or C neighbours. A bond is listed as broken or made only if their distance also changes by over 0.5 Å, and a metal's contacts with metals, Si or Ge aren't listed.", "stablest_charge_at_mid-gap": {"r²SCAN": "+1", "r²SCAN+rVV10": "+1", "PBEsol": "+1", "HSE06": "+1", "DD-PBE0": "+1"}, "its_mean_energy_of_solution_eV": {"from_its_crystal": {"r²SCAN": -3.12, "r²SCAN+rVV10": -3.27, "PBEsol": -2.98}, "from_the_free_atom": {"r²SCAN": -4.2, "r²SCAN+rVV10": -4.4, "PBEsol": -4.13, "HSE06": -4.18, "DD-PBE0": -4.29}}, "references'_moments_μB": {"the_free_atom": 1.0}, "methods_agree_on": {"the_sign_from_its_crystal": true, "the_sign_from_the_free_atom": true}, "by_charge": {"+1": {"mean_from_its_crystal_eV": {"r²SCAN": -3.12, "r²SCAN+rVV10": -3.27, "PBEsol": -2.98}, "mean_from_the_free_atom_eV": {"r²SCAN": -4.2, "r²SCAN+rVV10": -4.4, "PBEsol": -4.13, "HSE06": -4.18, "DD-PBE0": -4.29}, "r²SCAN_lowest_sites": {"cell 1": {"from_its_crystal_eV": -3.28, "charge_correction_in_that_eV": 0.12, "film's_bonds_changed": {"broken": {"Ga–O": 2}, "made": {"Ga–O": 2}}, "neighbours_Å": "O 2.18, O 2.30, O 2.33, O 2.33", "guest's_Bader_charge_e": 0.88, "cell's_moment_μB": 0, "highest_filled_level": {"over_the_film's_valence_edge_eV": -0.12, "share_on_the_guest": 0.0}, "atoms_within_3.6_Å_of_the_guest_xyz": "O 0.08 0.01 -2.18; O 0.13 -1.78 1.45; O 2.17 0.39 0.75; O -0.35 1.25 1.94; Ga 1.99 -1.13 1.84; Ga 1.58 1.69 1.89; O -0.72 -2.81 -0.91; O -3.10 0.86 0.38; O 0.63 2.77 -1.60; Ga -2.17 1.50 1.94; Ga -1.50 -0.68 -2.85; Ga 1.72 -0.56 -2.94; Ga -1.71 -2.17 2.09; Ga -0.35 0.09 3.49; O -2.16 -0.41 2.80; O -2.92 -1.95 0.60; Ga -0.20 1.84 -3.05"}, "cell 2": {"from_its_crystal_eV": -2.96, "charge_correction_in_that_eV": 0.19, "film's_bonds_changed": "none", "neighbours_Å": "O 2.23, O 2.42, O 2.55, O 2.58, O 2.58, O 2.81", "guest's_Bader_charge_e": 0.89, "cell's_moment_μB": 0, "atoms_within_3.6_Å_of_the_guest_xyz": "O 2.13 0.66 -0.09; O -1.47 1.54 1.15; O 0.68 -1.48 1.96; O 0.16 -2.54 -0.42; O -1.97 -1.31 1.03; O -0.35 0.47 -2.75; Ga -1.72 -2.39 -0.43; O -0.09 2.98 -1.19; Ga -2.91 0.28 1.43; Ga -0.51 1.65 2.82; Ga 3.15 -0.59 0.84; Ga -1.09 3.17 0.30; O 0.83 2.90 1.53; Ga -1.12 -1.74 2.70; Ga 2.36 2.38 0.62; O 1.98 -1.35 -2.46; O -2.67 -1.51 -1.68; Ga 1.21 -3.10 1.16; O 0.94 0.69 3.39; Ga -0.88 2.29 -2.63"}}}}, "charges_with_no_value": {"0": "In r²SCAN an electron lies in the film, away from the guest, in most or all of the cells."}, "run_times": ["the guest's starting places, by geometry alone, 2 runs: 9 to 10 s each on 4 vCPUs (AMD EPYC).", "relaxations with a learned potential, and not DFT, 8 runs (106 atoms): 4 to 19 s each on one shared H100.", "relaxations at each charge, in r²SCAN at the searches' cutoff, in our DFT code, 2 runs (106 atoms): 275 to 422 s each on 8 vCPUs (AMD EPYC, Intel Xeon).", "single points in r²SCAN, then r²SCAN+rVV10, then PBEsol, with the search for lower states, in our DFT code, 4 runs (105 to 106 atoms): 54 to 85 s each on 8 vCPUs (AMD EPYC).", "single points in HSE06, then DD-PBE0, with the search for lower states, in our DFT code, 4 runs (105 to 106 atoms): 13 to 17 s each on one H200.", "relaxations of the film with the guest taken out, in r²SCAN at the searches' cutoff, in our DFT code, 2 runs (105 atoms): 44 to 63 s each on 4 vCPUs (AMD EPYC).", "single points in r²SCAN, with the search for lower states, in our DFT code (105 atoms): 61 s on 8 vCPUs (AMD EPYC).", "the free atom in r²SCAN, in our DFT code (1 atoms): 24 s on 8 vCPUs (AMD EPYC).", "the free atom in r²SCAN+rVV10, in our DFT code (1 atoms): 30 s on 8 vCPUs (AMD EPYC).", "the free atom in PBEsol, in our DFT code (1 atoms): 10 s on 8 vCPUs (AMD EPYC).", "the free atom in HSE06, in our DFT code (1 atoms): 23 s on 8 vCPUs (AMD EPYC).", "the free atom in DD-PBE0, in our DFT code (1 atoms): 37 s on 8 vCPUs (AMD EPYC).", "the guest's own crystal, relaxed in r²SCAN, in our DFT code (1 atoms): 10 s on 8 vCPUs (AMD EPYC).", "the guest's own crystal, relaxed in r²SCAN+rVV10, in our DFT code (1 atoms): 10 s on 8 vCPUs (AMD EPYC).", "the guest's own crystal, relaxed in PBEsol, in our DFT code (1 atoms): 8 s on 8 vCPUs (AMD EPYC)."]}